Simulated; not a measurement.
{"formula": "PbMgCdCl6", "space_group": "P-31c", "property": "effective masses", "method": {"name": "r²SCAN+rVV10 without spin–orbit coupling or phonons, as the bare bands' conductivity masses, averaged over each edge's carriers at 300 K", "program": "The DFT code and BoltzTraP2 26.3.1", "known_error": "Without spin–orbit coupling, masses in compounds of Tl, Pb, Bi, Po or At can be far off, and in our tests on two lead chalcogenides were about four times the measured ones or more."}, "notes": ["A carrier's mass is the harmonic mean over directions.", "The distance to the next band is the least at one k-point, among the states within 0.1 eV of the edge.", "Spin–orbit coupling on its heavy atoms can change the masses markedly.", "Coordinates of k are in the reciprocal axes of the conventional cell.", "The remaining notes are on the crystal's structure and ground state.", "Without spin–orbit coupling, the gap in r²SCAN+rVV10 of a halide of Tl or Pb is typically about 10% too narrow.", "With spin–orbit coupling a gap in r²SCAN+rVV10 is usually too narrow, so it needn't be nearer the real one than the gap without."], "caution": "Some of these results are doubtful; see the notes after them.", "values": {"electron_mass_mₑ": 1.1, "electron_masses_by_direction_mₑ": {"in the ab plane": 1.3, "along c": 0.96}, "electron_density_of_states_mass_mₑ": 3.1, "effective_density_of_conduction_states_at_300_K_per_cm3": 1.4e+20, "conduction_bottom_at": "M", "distance_to_the_next_conduction_band_eV": 0.0, "hole_mass_mₑ": 1.2, "hole_masses_by_direction_mₑ": {"in the ab plane": 1.5, "along c": 0.83}, "hole_density_of_states_mass_mₑ": 2.0, "effective_density_of_valence_states_at_300_K_per_cm3": 6.9e+19, "valence_top_at": "near k = (0.33, 0.33, 0.33)", "distance_to_the_next_valence_band_eV": 0.35}, "structure": {"cell": {"a": 6.607, "c": 12.296}, "sites": [["Pb", "2b", 0, 0, 0], ["Mg", "2c", "1/3", "2/3", 0.25], ["Cd", "2d", "2/3", "1/3", 0.25], ["Cl", "12i", 0.0136, 0.3687, 0.1326]], "relaxed_in": "r²SCAN+rVV10", "starting_structure": "a calculated one from the Alexandria database"}, "ground_state": {"method": "r²SCAN+rVV10", "program": "dft", "energy_above_hull_meV_per_atom": 27, "magnetic_order": "none"}, "notes_on_the_results": {"notes": ["HSE06 puts the conduction bottom at Γ, so the electrons' masses may differ from these."]}, "run_times": {"this_property": ["r²SCAN+rVV10 single point with band energies, 6 runs (18 atoms, 32 k-points): from 8 s (bands at 16 k-points) to 81 s (bands at 261 k-points) on 16 vCPUs (Intel Xeon), summing to 3.4 min.", "r²SCAN+rVV10 single point with band energies (18 atoms, 32 k-points, bands at 1 k-point): 16 s on 4 vCPUs (Intel Xeon).", "BoltzTraP2, band interpolation and Boltzmann transport (18 atoms, 4 bands, 415 irreducible k-points): 15 s on 4 vCPUs (AMD EPYC).", "Together these used 57 vCPU-minutes."]}}